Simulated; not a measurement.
{"step": "CH3CHCH* → CH3CHC* + H*", "face": "θ-CuAl₂(001)", "about": "Part of a network of reactions for the thermal atomic layer deposition of CuAl2 on itself. The slab was cut from the crystal at rev-vdW-DF2's lattice (a = 6.044, c = 4.870 Å), and is 7.1 Å thick, with its lowest 55% of atoms held and Al outermost. In rev-vdW-DF2 it had the lowest surface energy of 29 endings of 9 low-index faces that aren't polar, each in its smallest cell, at chemical potentials midway between those of the film's equilibria with its two neighbouring solids. In rev-vdW-DF2's tests of this slab with Cl, CO and an adatom, a finer k-mesh than the energies' moved an energy of adsorption by up to 0.07 eV (5.8%), a wider cell (where the site was the same) by 0.02 eV (1.8%), and more held layers by 0.10 eV (8.0%), where the percentages are of those energies' mean size. The film is taken to be this form of the crystal, though it may grow in another, or be amorphous.", "method": "Plane-wave PAW DFT in our DFT code. rev-vdW-DF2 made the structures and vibrations, from starts that learned potentials proposed, and r²SCAN+rVV10, optB88-vdW and RPBE are single points on those structures. optB88-vdW is close kin to rev-vdW-DF2, so their agreement shows little, and RPBE has no dispersion, so it binds large fragments too weakly. A star marks what is adsorbed. Each fragment is alone in its cell on a clean face, where a film that grows is crowded and rough. Energies are electronic, with no zero-point energy unless they say so. The slab is Al64Cu24, with its lowest 48 atoms held, in a cell of 1.46 nm² by 25 Å, with a dipole correction. Its k-mesh is 3×3 for structures and 3×3 for energies, which are extrapolated from a Gaussian smearing of 0.2 eV. Each energy had a search for lower electronic states. rev-vdW-DF2's also tested for a magnet, and the other methods have spin only where it found one. Wavenumbers are with the slab held still, so by the reduced mass the stretch of a bond to one of its atoms is too low, by up to about half where that atom is much the lighter. Reactants and products are each at their lowest found, and apart, from runs that aren't among those timed here. Atoms count as bonded within 1.22 times the sum of their covalent radii plus 0.1 Å, and hollows of different stacking aren't told apart.", "search": "The learned potential PET-MAD began 18 scans and 40 guesses with the bonds half made, and refined the lowest, which it also tried at 24 other places. Another learned potential climbed from 32 copies of the lowest tops. DFT tried 1 of the lowest paths, and a lower one may exist. Moves between sites and conformers are taken to be faster than the step. One calculator jumped between all these structures, which is the likely cause of any warning on its trajectory's energy.", "known_errors": ["Against 15 barriers of small molecules on Ru, Rh, Ir and NiAl, derived from measurements (three are those of functionals that match molecular beams, one of them RPBE), the mean absolute error was 0.41 eV (46% of the mean size) in rev-vdW-DF2, 0.50 (55%) in r²SCAN+rVV10, 0.35 (39%) in optB88-vdW and 0.16 (18%) in RPBE. On average rev-vdW-DF2 put the 7 from the gas 0.56 eV (77%) too low, the 5 splittings on the surface 0.29 eV (31%) too low and the 3 recombinations 0.28 eV (22%) too high. In rev-vdW-DF2, 29 differences between them of over 0.2 eV (0.87 on average) were 58% off, and 86% had the right sign. So rev-vdW-DF2 missed our pass mark (0.2 eV and 25%, with differences under 50% off and 85% right in sign). RPBE met it. Trends between faces are barely tested. No measured case had a halogen, a precursor or a large ligand, or was on Mo or a silicide.", "A random 162 steps were searched again on PET-MAD alone, about three times as hard and from another seed. In rev-vdW-DF2 its top was over 0.1 eV lower (about 14% of a typical barrier) in 24, and that much higher in 11. Only 10 of the lower ones were converged saddles that lead to the products, and those were at most 0.5 eV lower.", "As a test of the program alone, VASP made r²SCAN+rVV10 single points on the same structures for 1099 steps of smaller fragments without spin. Its barriers differed from our DFT code's by a mean 0.004 eV (0.6% of their mean size), and by at most 0.03."], "outcome": "The top is a saddle that was converged on DFT's forces, with a negative curvature along its mode. DFT relaxations from its two sides gave the structures before and after it. Those could stop at 0.05 eV/Å, so either may be a shelf and no true minimum.", "top_above_the_reactants_eV": {"rev-vdW-DF2": 1.16, "r²SCAN+rVV10": 1.27, "optB88-vdW": 1.16, "RPBE": 1.17, "range": "0.11 eV, 9% of their mean size (0.11 eV without RPBE)"}, "reaction_energy_eV": {"rev-vdW-DF2": 0.77, "r²SCAN+rVV10": 0.82, "optB88-vdW": 0.72, "RPBE": 0.71, "range": "0.11 eV, 15% of their mean size (0.10 eV without RPBE)", "signs": "agree"}, "rates": {"about": "By transition-state theory, at kT/h over the highest in free energy of the top and the two sides, with no tunnelling, diffusion or count of equivalent paths. Where two fragments meet, a constant is per site, and is to be multiplied by both coverages. The adsorbate's atoms vibrate harmonically on a rigid slab, with imaginary modes and those under 50 cm⁻¹ raised to that, which understates the entropy of what is loosely bound.", "°C": [200, 300, 400], "forward": {"rev-vdW-DF2_zero_point_change_to_the_top_eV": -0.17, "rev-vdW-DF2_prefactor_over_the_top_at_300_°C_per_s": "1.9e+13", "log10_rate_constant_per_s": {"rev-vdW-DF2": [2.6, 4.5, 5.9], "r²SCAN+rVV10": [1.4, 3.6, 5.1], "optB88-vdW": [2.6, 4.6, 5.9], "RPBE": [2.5, 4.5, 5.8], "range": [1.2, 1.0, 0.8], "range_without_RPBE": [1.2, 1.0, 0.8]}}, "backward": {"rev-vdW-DF2_zero_point_change_to_the_top_eV": -0.04, "rev-vdW-DF2_prefactor_over_the_top_at_300_°C_per_s": "3.0e+12", "log10_rate_constant_per_s": {"rev-vdW-DF2": [8.7, 9.4, 9.8], "r²SCAN+rVV10": [8.1, 8.8, 9.4], "optB88-vdW": [8.2, 9.0, 9.5], "RPBE": [8.0, 8.8, 9.3], "range": [0.7, 0.6, 0.5], "range_without_RPBE": [0.6, 0.6, 0.4]}}}, "in_rev-vdW-DF2": {"apart": {"CH3CHCH*": "C to 2 Al; C to 1 Al", "CH3CHC*": "C to 3 Al; C to 1 Al", "H*": "H to 1 Al"}, "along_the_path": {"before": {"eV_against_the_top_on_the_structures_mesh": -1.17, "parting_C1–H2_Å": 1.11, "bonded": "C to 2 Al; C to 1 Al"}, "top": {"eV_against_the_top_on_the_structures_mesh": 0.0, "parting_C1–H2_Å": 1.67, "bonded": "C to 3 Al; H to 1 Al; C to 1 Al"}, "after": {"eV_against_the_top_on_the_structures_mesh": -0.39, "parting_C1–H2_Å": 2.86, "bonded": "C to 3 Al; H to 1 Al; C to 1 Al"}}, "at_the_top": {"bonds_to_the_slab_Å": {"C1–Al(s)": [1.98, 1.99, 2.48], "H2–Al(s)": [1.82], "C3–Al(s)": [2.21]}, "own_bonds_Å": {"C1–C3": 1.43, "C3–H4": 1.1, "C3–C5": 1.52, "C5–H6": 1.1, "C5–H7": 1.1, "C5–H8": 1.1}, "bader_charge_e": -2.22, "bader_charges_e": {"C1": -1.36, "H2": -0.46, "C3": -0.4, "H4": 0.0, "C5": 0.02, "H6": -0.02, "H7": -0.0, "H8": 0.01}, "work_function_eV": {"clean": 4.06, "with_it": 4.01}, "largest_move_of_a_slab_atom_Å": 0.53, "wavenumbers_cm-1": "904i 96 126 192 253 285 393 476 564 644 806 900 1000 1055 1069 1201 1333 1350 1418 1436 2902 2910 2952 2993", "structure_Å": "C1 0.00 0.00 1.23; H2 1.18 1.13 1.57; C3 -0.71 -0.79 2.19; H4 -0.19 -1.65 2.64; C5 -1.74 -0.17 3.12; H6 -2.38 0.55 2.59; H7 -2.38 -0.93 3.59; H8 -1.23 0.39 3.93; Al(s) 1.28 -0.86 -0.02; Al(s) -1.61 -1.68 0.38; Al(s) -0.90 1.33 0.08; Al(s) 2.14 2.07 0.35"}}, "run_times": ["a search for a fragment's poses with the learned potential PET-MAD (96 atoms): 474 s on 16 vCPUs (AMD EPYC).", "a search for a step's saddles with the learned potential PET-MAD (96 atoms): 657 s on 16 vCPUs (AMD EPYC).", "rev-vdW-DF2 search for a saddle and its ends in our DFT code, with the learned potential PET-MAD choosing the steps (96 atoms): 542 s on 16 vCPUs (AMD EPYC).", "rev-vdW-DF2 relaxation of a slab in our DFT code (88 atoms): 45 s on 16 vCPUs (AMD EPYC).", "rev-vdW-DF2 single point on a slab in our DFT code, with a search for lower electronic states, 3 runs (88 to 96 atoms): 29 to 339 s each on 16 vCPUs (AMD EPYC, Intel Xeon).", "r²SCAN+rVV10 single point on a slab in our DFT code, with a search for lower electronic states, 2 runs (88 to 96 atoms): 112 to 285 s each on 16 vCPUs (AMD EPYC, Intel Xeon).", "optB88-vdW single point on a slab in our DFT code, with a search for lower electronic states, 2 runs (88 to 96 atoms): 32 to 97 s each on 16 vCPUs (AMD EPYC).", "RPBE single point on a slab in our DFT code, with a search for lower electronic states, 2 runs (88 to 96 atoms): 34 to 115 s each on 16 vCPUs (AMD EPYC, Intel Xeon).", "searches for saddles and their ends with a learned potential, and not DFT (96 atoms): 19 s on one shared H100.", "rev-vdW-DF2 force constants of an adsorbate by finite differences in our DFT code, 2 runs (96 atoms): 962 to 2,256 s each on 16 vCPUs (Intel Xeon)."]}